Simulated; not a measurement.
{"formula": "Ho(C2O4)F·4H2O", "space_group": "C2/c", "property": "lattice thermal conductivity", "of": {"temperature_K": 300}, "method": {"name": "harmonic phonons by finite displacements in r²SCAN+rVV10", "program": "Our DFT code for the forces and phonopy 4.13 for the interpolation, with our own scripts for the force constants and sums", "known_error": "In our tests of r²SCAN, 11 of 136 crystals with a measured structure had an imaginary mode, and in 7 crystals whose lowest mode was at 20i to 73i cm⁻¹, VASP's lay within 9 cm⁻¹ of it."}, "notes": ["Wavevectors q are in the reciprocal axes of the conventional cell. After ≡ comes the shortest equivalent one.", "Our tests of these vibrations against measurement had no crystal with a partly filled 4f shell in the core.", "The remaining notes are on the crystal's structure and ground state.", "Ho is calculated as trivalent, with its 4f electrons held in the core, so their moment and levels are left out. Its PAW file is pslibrary's, regenerated with an added f projector that was set by agreement with VASP.", "The gap in r²SCAN+rVV10 is usually too narrow, but the 4f levels that are left out, above all Pr's and Tb's, can really lie inside a wide gap, and make the real one narrower still."], "caution": "Some of these results are doubtful; see the notes after them.", "structure": {"cell": {"a": 12.103, "b": 11.33, "c": 8.167, "beta": 132.26}, "sites": [["Ho", "4e", 0, 0.0629, 0.25], ["H", "8f", 0.0214, 0.3169, 0.9905], ["H", "8f", 0.1142, 0.245, 0.9626], ["H", "8f", 0.2183, 0.0905, 0.1191], ["H", "8f", 0.2322, 0.3982, 0.0186], ["C", "8f", 0.2148, 0.2783, 0.5416], ["O", "8f", 0.1079, 0.3228, 1.0054], ["O", "8f", 0.1012, 0.2291, 0.4862], ["O", "8f", 0.1827, 0.0856, 0.9705], ["O", "8f", 0.2229, 0.1304, 0.3431], ["F", "4a", 0, 0, 0]], "relaxed_in": "r²SCAN+rVV10", "starting_structure": "a calculated one from the Materials Project"}, "values": {"conductivity_W_per_m_K": null}, "ground_state": {"method": "r²SCAN+rVV10", "program": "our DFT code", "energy_above_hull_meV_per_atom": 43, "magnetic_order_without_4f_moments": "none"}, "notes_on_the_results": {"notes": ["No conductivity was calculated, since the Boltzmann equation needs every phonon to be real.", "There are imaginary modes at 6 of the 6 wavevectors that were calculated. The lowest calculated mode is 79i cm⁻¹ at the zone-boundary point q = (1, 0, 0) ≡ (0, 1, 0). It has 89% of its kinetic energy on O. O moves furthest. So the crystal would distort at 0 K, unless zero-point motion prevents it. Heat can make such a structure stable, which harmonic phonons can't show.", "The remaining notes are on the crystal's structure and ground state.", "The crystal's relaxation moved far from the starting structure."]}, "run_times": {"this_property": ["Our DFT code, r²SCAN+rVV10 single point, 283 runs: from 7 s (40 atoms, 32 k-points) to 26 s (80 atoms, 16 k-points) on 16 vCPUs (AMD EPYC), summing to 86 min.", "Our DFT code, r²SCAN DFPT permittivity and Born charges with their ground state (40 atoms, 3×3×3 k-mesh): 2.1 min on 16 vCPUs (AMD EPYC).", "phonopy, phonon spectrum and thermal properties from given force constants (40 atoms): 21 s on 4 vCPUs (AMD EPYC).", "phonopy, phonon density of states from given force constants (40 atoms): 7 s on 4 vCPUs (AMD EPYC).", "Together these used 23 vCPU-hours."]}}